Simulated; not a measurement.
{"formula": "CsMoO2F3", "space_group": "Imma", "property": "dielectric response", "method": {"name": "r²SCAN perturbation theory, at 0 K", "program": "dft"}, "notes": ["The indices and the reflectance, at normal incidence, hold well below the gap and above the vibrations, and the polarisability is by Clausius and Mossotti's relation. A single permittivity is a mean over directions, and the single index and the reflectance follow from the mean electronic permittivity. The principal indices are listed lowest first, and the birefringence is their spread.", "Tensors have x along a and y in the plane of a and b, and a Born tensor is that of the atom at its site's listed position, with a row for each direction of the field. An element's sites are numbered in the structure's order.", "The listed frequencies are harmonic, at Γ and transverse, with each degenerate set given once, and a negative one is imaginary. Stability away from Γ wasn't calculated.", "The remaining notes are on the crystal's structure and ground state.", "In a wide-gap oxide of Ti, V, Nb, Ta, Mo or W, the gap in r²SCAN is typically 0 to 15% below the measured edge of absorption, by our tests."], "structure": {"cell": {"a": 5.615, "b": 6.411, "c": 14.268}, "sites": [["Cs", "4e", 0, 0.25, 0.6299], ["Mo", "4e", 0, 0.25, 0.135], ["O", "8i", 0.2355, 0.25, 0.0605], ["F", "4c", 0.25, 0.25, 0.25], ["F", "8h", 0, 0.0394, 0.8333]], "relaxed_in": "r²SCAN", "starting_structure": "a measured one from the Crystallography Open Database"}, "values": {"static_permittivity": null, "electronic_permittivity": 2.49, "ionic_permittivity": null, "refractive_index": 1.58, "principal_refractive_indices": [1.534, 1.565, 1.635], "birefringence": 0.101, "reflectance_below_the_gap": 0.05, "electronic_polarisability_Å3_per_formula_unit": 10.2, "static_permittivity_tensor": null, "electronic_permittivity_tensor": [[2.67, 0, 0], [0, 2.35, 0], [0, 0, 2.45]], "born_charges_e": [{"site": "Cs", "mean": 1.42, "tensor": [[1.51, 0, 0], [0, 1.31, 0], [0, 0, 1.45]]}, {"site": "Mo", "mean": 4.53, "tensor": [[5.17, 0, 0], [0, 4.29, 0], [0, 0, 4.12]]}, {"site": "O", "mean": -1.23, "tensor": [[-1.83, 0, 0.93], [0, -0.67, 0], [0.78, 0, -1.19]]}, {"site": "F1", "mean": -1.38, "tensor": [[-1.72, 0, -1.26], [0, -0.62, 0], [-1.12, 0, -1.79]]}, {"site": "F2", "mean": -1.06, "tensor": [[-0.65, 0, 0], [0, -1.82, 0.36], [0, 0.33, -0.7]]}], "infrared_active_frequencies_cm-1": [-36, -33, 40, 72, 73, 158, 184, 205, 277, 283, 300, 391, 410, 448, 578, 605, 939, 994], "permittivity_that_each_adds": null, "other_optical_frequencies_cm-1": [24, 39, 45, 58, 66, 75, 104, 150, 154, 167, 177, 253, 262, 282, 303, 308, 404, 572, 596, 937, 1010], "highest_polar_longitudinal_frequency_cm-1": 1017}, "ground_state": {"method": "r²SCAN", "program": "dft", "energy_above_hull_meV_per_atom": 0, "magnetic_order": "none"}, "notes_on_the_results": {"notes": ["The static permittivity is too unsure to count as a result. A vibration at Γ is imaginary, at 36i cm⁻¹, so in r²SCAN the crystal would distort, unless zero-point motion or heat holds it. The ions' response holds only at a minimum. Moving the atoms along the vibration at 36i cm⁻¹ would lower the space group to Ima2. From the electrons and the real vibrations alone, the static permittivity would be 10.1 along a, 11.3 along b and 5.49 along c, with a mean of 8.96.", "The lowest optical vibration's kinetic energy is 83% F and 14% O, and the highest one's 88% O and 11% Mo.", "By site, the lowest vibration's kinetic energy is 55% F2, 28% F1 and 14% O.", "The structure's symmetry forbids piezoelectricity."], "on_the_method": {"known_error": "In our tests against measurements, in r²SCAN, electronic permittivities under 5, in transition metals' compounds, were typically 10% off (4 crystals)."}}, "run_times": {"this_property": ["r²SCAN DFPT Γ-point phonons, permittivity and Born charges with their ground state (14 atoms, 32 k-points, further k-points of its own for the field's response): 26 s on 16 vCPUs (Intel Xeon)."]}}